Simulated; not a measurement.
{"formula": "Ba2Pd", "space_group": "Pnma", "property": "plasma frequency and Fermi velocity", "method": {"name": "r²SCAN", "program": "The DFT code and BoltzTraP2 26.3.1", "known_error": "In our tests on 28 metals, its plasma frequencies missed the measured ones by 13% in the median and were mostly too high, most of all in the magnets Fe and FeSn, at 1.7 and 2.6 times the measured."}, "notes": ["BoltzTraP2 interpolated the bands from 220 irreducible k-points. The sums over the Fermi surface are at 300 K, without spin–orbit coupling. The plasma frequency is Drude's, unscreened. All electrons are taken to have one mean free path λ, which isn't calculated. Correlations that make electrons heavier are left out."], "caution": "The crystal's structure or ground state is in some doubt; see the notes after the results.", "structure": {"cell": {"a": 8.345, "b": 5.148, "c": 10.602}, "sites": [["Ba", "4c", 0.0043, 0.25, 0.157], ["Ba", "4c", 0.3627, 0.25, 0.9143], ["Pd", "4c", 0.2605, 0.25, 0.5838]], "relaxed_in": "r²SCAN", "starting_structure": "a calculated one from the Materials Project"}, "values": {"plasma_frequency_eV": 2.12, "rms_fermi_velocity_1e5_m_per_s": 2.85, "resistivity_times_mean_free_path_1e-16_ohm_m2": 34.4, "lowest_plasma_frequency_eV": 1.48, "highest_plasma_frequency_eV": 2.54, "resistivity_times_mean_free_path_along_best_axis_1e-16_ohm_m2": 26.5, "resistivity_times_mean_free_path_along_worst_axis_1e-16_ohm_m2": 63.9}, "ground_state": {"method": "r²SCAN", "program": "dft", "energy_above_hull_meV_per_atom": 81, "magnetic_order": "none"}, "notes_on_the_results": {"notes": ["The plasma frequency is 2.54 eV along a, 2.19 along b and 1.48 along c, with a root mean square of 2.12.", "The resistivity times λ is 26.5 × 10⁻¹⁶ Ω m² along a, 29.6 along b and 63.9 along c, with a harmonic mean of 34.4.", "The remaining notes are on the crystal's structure and ground state.", "The crystal lies 81 meV per atom above another structure of this formula, one from OQMD in space group R3m."]}, "run_times": {"this_property": ["r²SCAN single point with band energies, 5 runs (12 atoms, 108 k-points): from 13 s (bands at 40 k-points) to 30 s (bands at 320 k-points) on 16 vCPUs (AMD EPYC), summing to 1.8 min.", "BoltzTraP2, band interpolation and Boltzmann transport, 3 runs (12 atoms): from 3 s (9 bands, 40 irreducible k-points) to 4 s (8 bands, 220 irreducible k-points) on 4 vCPUs (AMD EPYC), summing to 11 s.", "Together these used 30 vCPU-minutes."]}}